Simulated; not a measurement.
{"formula": "HgCd3Te4", "space_group": "P-43m", "property": "point defect", "of": {"defect": "La on Hg's site"}, "method": {"name": "r²SCAN+rVV10 supercell at one k-point, searched from several starting structures in PBEsol, corrected for its size, and set against HSE06's band edges", "program": "VASP 6.6.1, with our DFT code for the band edges and the permittivity, and pydefect 0.10.1 for the correction", "known_error": "Twenty donors' levels were 0.15 eV from measured ones on average, but the seven deeper than 0.1 eV were 0.4 off and the worst 1.4; formation energies were 0.5 eV off for Schottky and Frenkel pairs, nearly all in halides, and a like calculation of neutral oxygen vacancies was 0.8 eV off."}, "notes": ["Charges from +1 to −1 were calculated, in a supercell of 48 atoms whose images lie 11.3 Å apart. There, at one mean-value k-point, away from Γ, VASP relaxed seven defect structures with PBEsol, and then, with r²SCAN+rVV10, the best at each charge that the defect held. A relaxation stops, often at its first step in the second functional, once it is predicted to gain under 4 meV more in the first or 8 meV in the second, and that gain is counted. One that runs out of steps may have up to 50 meV left. The size correction (after Kumagai and Oba) uses a static permittivity of 13.2.", "Where La has a partly filled d or f shell, its levels are less sure, since r²SCAN misplaces such a shell.", "A DX centre isn't ruled out, since the search has missed that deep state of charge −1 in other such donors. Only the nearest neighbours are listed, so longer bonds may be left out.", "The remaining notes are on the crystal's structure and ground state.", "The ground state's two gaps alone don't show whether spin–orbit coupling has inverted the bands.", "Without spin–orbit coupling, a narrow gap in r²SCAN+rVV10 of a compound of Sb, Te, Hg or Tl can be too wide as well as too narrow.", "With spin–orbit coupling a gap in r²SCAN+rVV10 is usually too narrow, unless the bands are inverted, so it needn't be nearer the real one than the gap without."], "caution": "Some of these results are doubtful; see the notes after them.", "values": {"host_band_gap_eV": 1.12, "stable_charges": [1, 0], "transition_levels": [{"charges": "+1/0", "above_valence_band_eV": 1.11, "below_conduction_band_eV": 0.01, "kind": "shallow donor"}], "formation_energy_with_fermi_level_at_valence_band_top_eV": {"+1": 1.0, "0": 2.12}, "formation_energy_with_fermi_level_in_mid_gap_eV": 1.56, "growth_for_these_energies": {"favours_the_defect": "most", "chemical_potentials_from_elements_at_0_K_eV": {"La": -4.28, "Hg": 0.0}, "in_equilibrium_with": ["elemental Hg", "solid CdTe from the Materials Project", "solid LaTe₂ from the Materials Project"]}}, "structure": {"cell": {"a": 6.519}, "sites": [["Hg", "1a", 0, 0, 0], ["Cd", "3c", 0, 0.5, 0.5], ["Te", "4e", 0.2506, 0.2506, 0.2506]], "relaxed_in": "r²SCAN+rVV10", "starting_structure": "an ordered model of a disordered alloy, made by putting other elements into a structure from the Materials Project or the Crystallography Open Database and relaxing it with the learned potential PET-OMat"}, "ground_state": {"method": "r²SCAN+rVV10", "program": "our DFT code", "energy_above_hull_meV_per_atom": 4, "magnetic_order": "none"}, "notes_on_the_results": {"notes": ["Aligned by the mean electrostatic potential, HSE06's valence-band top lies 0.21 eV below r²SCAN+rVV10's, and its conduction-band bottom 0.21 eV above r²SCAN+rVV10's, whose gap is 0.70 eV with the supercell's settings. These values leave out spin–orbit coupling, which narrows the ground state's gap by 0.26 eV. Unless it is said below, a deep level stays put while those edges move, so its depth changes by that edge's shift.", "The level (+1/0) is shallow: no deeper state of its electron was found by a search that began in PBEsol, and a hydrogen-like model with a calculated band mass of 0.085 free-electron masses binds it by under 0.01 eV.", "At a charge of +1, it has 4 Te at 3.07 Å, where Hg had 4 Te at 2.83 Å.", "These energies put the crystal 4 meV per atom above its competing phases of other formulas, which is within the functional's error, so it is taken as level with them, which narrows the chemical potentials' range or fixes them.", "Another form of this crystal is 1 meV per atom lower, so this one may be unstable to a distortion that this supercell can't hold."]}, "run_times": {"this_property": ["Our DFT code, r²SCAN single point, 2 runs (8 atoms): 6 s (32 k-points) and 10 s (128 k-points) on 4 vCPUs (AMD EPYC).", "Our DFT code, r²SCAN single point with band energies, 3 runs (8 atoms, 5×5×5 k-mesh): from 9 s (bands at 2 k-points) to 16 s (bands at 36 k-points) on 4 vCPUs (AMD EPYC), summing to 35 s.", "Our DFT code, HSE06 single point (8 atoms, 54 k-points): 28 s on 16 vCPUs (AMD EPYC).", "Our DFT code, r²SCAN DFPT Γ-point phonons, permittivity and Born charges with their ground state (8 atoms, 128 k-points, 128-point k-mesh for the density and further k-points of its own for the field's response): 70 s on 16 vCPUs (AMD EPYC).", "pydefect, finite-size charge corrections, 7 runs: 2 to 4 s each on 4 vCPUs (AMD EPYC), summing to 19 s.", "Its runs, timed or not, include those on the perfect crystal, and any on an element, but not those behind its hull of competing phases."]}}